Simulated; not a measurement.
{"formula": "K2Zr(C2O4)3·2H2O", "space_group": "C2/c", "property": "relaxed structure and formation energy", "method": {"name": "r²SCAN+rVV10", "program": "dft", "known_error": "On molecular and organic crystals with hydrogen in our tests, none with a Hubbard U, it put 14 formation energies 0.1 eV per atom below their measured enthalpies, and made volumes 5% too small, on average. Its competing phases and elements may have used any of our builds. Put on one zero, their energies agreed within 0.13 meV per atom in nine of ten, but about one magnetic run in fifty ended in another state."}, "notes": ["A learned potential took the relaxation's first steps, and DFT finished it. No distortion of lower symmetry was looked for, except any that an order of spins or orbitals brings, so the crystal may be unstable against one.", "The hull is built from a list of measured and predicted phases of these elements, in the same method. Most of those were relaxed by a learned potential and then loosely by DFT, which in a few left the potential's cell as it was.", "In our tests the cohesive energies of 22 transition metals missed by 0.4 eV per atom on average, and a compound carries its elements' errors in proportion.", "A label such as H1 counts that element's sites, in the structure's order.", "Our list of phases has no other structure of this formula, so none was compared.", "The gap in r²SCAN+rVV10 is typically 20 to 30% too narrow, by our tests."], "values": {"formation_energy_eV_per_atom": -1.608, "energy_above_hull_meV_per_atom": 57, "cohesive_energy_eV_per_atom": 5.43, "band_gap_eV": 3.15, "gap_is_direct": false, "least_direct_gap_eV": 3.16, "density_g_per_cm3": 2.28, "volume_Å3_per_atom": 12.69, "magnetic_order": "none", "dimensions_of_bonding": 3, "is_polar": false, "nearest_neighbours_Å": {"H–O": 0.97, "C–O": 1.22, "Zr–O": 2.12, "K–O": 2.72}, "neighbours": {"K": "9 O (7 at 2.72 to 2.88 and 2 at 3.41 to 3.44 Å)", "Zr": "8 O at 2.12 to 2.31 Å", "H1 and H2": "1 O at 0.97 Å, facing 1 O at 1.80 to 1.86 Å (O–H···O 164 to 173°)", "C1, C2 and C3": "2 O at 1.22 to 1.29 Å (125 to 127° apart) and 1 C at 1.52 to 1.54 Å", "O1": "1 C at 1.29 Å and 1 Zr at 2.20 Å (C–O–Zr 120°)", "O2 and O5": "1 C at 1.26 to 1.29 Å, 1 Zr at 2.12 to 2.22 Å (C–O–Zr 118 to 122°) and 1 K at 2.74 to 2.88 Å", "O3": "1 C at 1.24 Å, 1 Zr at 2.31 Å (C–O–Zr 115°) and 2 K at 3.41 and 3.44 Å", "O4": "1 C at 1.22 Å and 1 K at 2.80 Å", "O6": "2 H at 0.97 Å (106° apart) and 2 K at 2.75 and 2.76 Å (K–O–K 92°)", "O7": "1 C at 1.22 Å and 2 K at 2.72 and 2.78 Å"}, "shortest_distances_of_other_pairs_Å": {"K–C": 3.15, "K–K": 3.97}, "lowest_mixture_of_other_formulas": [{"formula": "KHCO3", "space_group": "P-1", "share_of_atoms": 0.444, "formation_energy_eV_per_atom": -1.664, "structure_is_from": "the Materials Project"}, {"formula": "CO2", "space_group": "Pa-3", "share_of_atoms": 0.278, "formation_energy_eV_per_atom": -1.384, "structure_is_from": "the Materials Project"}, {"formula": "H2O", "space_group": "R-3", "share_of_atoms": 0.111, "formation_energy_eV_per_atom": -1.067, "structure_is_from": "the Materials Project"}, {"formula": "ZrO2", "space_group": "P2_1/c", "share_of_atoms": 0.111, "formation_energy_eV_per_atom": -3.802, "structure_is_from": "the Materials Project"}, {"formula": "C", "share_of_atoms": 0.056}], "energy_above_that_mixture_meV_per_atom": 57}, "structure": {"cell": {"a": 14.808, "b": 10.304, "c": 9.176, "beta": 101.8}, "sites": [["K", "8f", 0.2567, 0.0933, 0.1272], ["Zr", "4e", 0, 0.3217, 0.25], ["H", "8f", 0.0742, 0.2036, 0.9356], ["H", "8f", 0.1134, 0.1523, 0.8016], ["C", "8f", 0.0505, 0.4849, 1.0009], ["C", "8f", 0.0946, 0.1493, 0.5072], ["C", "8f", 0.1589, 0.1516, 0.3946], ["O", "8f", 0.023, 0.2221, 0.4667], ["O", "8f", 0.0812, 0.4723, 0.3918], ["O", "8f", 0.0928, 0.4204, 0.108], ["O", "8f", 0.1129, 0.0837, 0.6207], ["O", "8f", 0.1234, 0.2123, 0.2731], ["O", "8f", 0.13, 0.1996, 0.8951], ["O", "8f", 0.2348, 0.1003, 0.421]], "relaxed_in": "r²SCAN+rVV10", "before_relaxation": {"source": "a calculated one from the Materials Cloud three-dimensional crystals database, as copied in the data set Massive Atomic Diversity", "space_group": "C2/c", "cell": {"a": 14.801, "b": 10.823, "c": 9.093, "beta": 99.23}, "sites": [["K", "8f", 0.2492, 0.0886, 0.0992], ["Zr", "4e", 0, 0.3269, 0.25], ["H", "8f", 0.074, 0.2193, 0.9303], ["H", "8f", 0.1162, 0.17, 0.7925], ["C", "8f", 0.0503, 0.4868, 0.999], ["C", "8f", 0.0931, 0.1618, 0.5031], ["C", "8f", 0.1521, 0.1541, 0.3784], ["O", "8f", 0.0237, 0.2348, 0.4699], ["O", "8f", 0.0833, 0.4676, 0.3908], ["O", "8f", 0.0911, 0.4219, 0.103], ["O", "8f", 0.1138, 0.1022, 0.6192], ["O", "8f", 0.1176, 0.2159, 0.2601], ["O", "8f", 0.1317, 0.2132, 0.8894], ["O", "8f", 0.2236, 0.0948, 0.3928]]}}, "notes_on_the_results": {"notes": ["The formation energy is relative to bcc K, ω-Zr (lower in r²SCAN+rVV10 than its usual form), H₂ molecules, graphite and O₂ molecules.", "No moments survive from a start with parallel spins.", "The band gap is indirect, from the zone-boundary point k = (0.5, 0.5, 0) to Γ. The least direct gap lies at Γ. Here k is in the reciprocal axes of the conventional cell."]}, "run_times": {"relaxation_and_ground_state": ["The learned potential PET-MAD, first guess at the structure, which DFT may not use (54 atoms): 23 s on 4 vCPUs (AMD EPYC).", "r²SCAN+rVV10 single point, 2 runs (54 atoms): 20 s (60 k-points) and 22 s (18 k-points, spin-polarised) on 16 vCPUs (AMD EPYC).", "r²SCAN+rVV10 relaxation (54 atoms, 18 k-points, 9 steps): 26 s on 16 vCPUs (AMD EPYC).", "r²SCAN+rVV10 single point with band energies, 2 runs (54 atoms, 18 k-points): 17 s (bands at 34 k-points) and 20 s (bands at 54 k-points) on 16 vCPUs (AMD EPYC).", "Together these used 30 vCPU-minutes."]}}